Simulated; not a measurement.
{"formula": "MgHf2Pd3", "space_group": "P-3m1", "property": "electric field gradients and quadrupole couplings", "method": {"name": "r²SCAN", "program": "our DFT code", "known_error": "In our tests on 74 crystals, 83 quadrupole couplings of various elements lay typically 10% from the measured ones, and within 25% four times in five, though small ones can be far off."}, "notes": ["The gradients are for atoms at rest. Vzz is the tensor's principal value of largest size. A coupling is the size of eQVzz/h, for the isotope's tabulated quadrupole moment Q (Stone, IAEA, INDC(NDS)-0833, 2021). A site's number counts its element's sites in the structure's order.", "Spin–orbit coupling is left out, which can move the gradients at and beside Hf. In our tests it moved some heavy elements' by next to nothing, and Bi's in Bi₂Se₃ by over half."], "caution": "Some of these results are doubtful; see the notes after them.", "values": {"sites": {"Mg": {"Vzz_1e21_V_per_m2": 0.26, "asymmetry": 0.0, "Vzz_axis": "along c (towards a neighbouring Pd)", "isotope": "25Mg", "quadrupole_coupling_size_MHz": 1.23, "highest_NQR_line_MHz": 0.369}, "Hf1": {"Vzz_1e21_V_per_m2": 7.42, "asymmetry": 0.0, "isotope": "177Hf", "quadrupole_coupling_size_MHz": 604, "highest_NQR_line_MHz": 129}, "Hf2": {"Vzz_1e21_V_per_m2": 5.33, "asymmetry": 0.0, "isotope": "177Hf", "quadrupole_coupling_size_MHz": 434, "highest_NQR_line_MHz": 93.1}, "Hf3": {"Vzz_1e21_V_per_m2": -7.9, "asymmetry": 0.0, "isotope": "177Hf", "quadrupole_coupling_size_MHz": 644, "highest_NQR_line_MHz": 138}, "Pd1": {"Vzz_1e21_V_per_m2": -0.82, "asymmetry": 0.0, "isotope": "105Pd", "quadrupole_coupling_size_MHz": 13.1, "highest_NQR_line_MHz": 3.92}, "Pd2": {"Vzz_1e21_V_per_m2": 1.74, "asymmetry": 0.0, "isotope": "105Pd", "quadrupole_coupling_size_MHz": 27.7, "highest_NQR_line_MHz": 8.32}, "Pd3": {"Vzz_1e21_V_per_m2": 1.45, "asymmetry": 0.0, "isotope": "105Pd", "quadrupole_coupling_size_MHz": 23.1, "highest_NQR_line_MHz": 6.94}}}, "structure": {"cell": {"a": 4.629, "c": 11.347}, "sites": [["Mg", "2d", "1/3", "2/3", 0.1659], ["Hf", "1a", 0, 0, 0], ["Hf", "1b", 0, 0, 0.5], ["Hf", "2d", "1/3", "2/3", 0.6787], ["Pd", "2c", 0, 0, 0.2511], ["Pd", "2d", "1/3", "2/3", 0.4329], ["Pd", "2d", "1/3", "2/3", 0.9223]], "relaxed_in": "r²SCAN", "starting_structure": "a calculated one from the Alexandria database"}, "ground_state": {"method": "r²SCAN", "program": "our DFT code", "energy_above_hull_meV_per_atom": 27, "magnetic_order": "none"}, "notes_on_the_results": {"notes": ["The gradient at Pd1, Pd2 and Pd3 is what is left of large parts that cancel. In our repeats of gradients over 0.3 × 10²¹ V/m² that passed our other checks, our DFT code's and VASP's sizes differed by over a quarter at 3 of 36 sites of Pd and 12 of 55 of Pt.", "At Hf1, Hf2, Hf3, Pd1, Pd2 and Pd3, a coarser mesh of k-points may change the gradient by up to a quarter, or by 0.04 × 10²¹ V/m² where it is small."]}, "run_times": {"this_property": ["Our DFT code, r²SCAN single point with electric field gradients (12 atoms, 1,125 k-points): 27 s on 16 vCPUs (Intel Xeon).", "Our DFT code, r²SCAN single point with electric field gradients (12 atoms, 540 k-points): 57 s on 4 vCPUs (Intel Xeon).", "Together these used 11 vCPU-minutes."]}}